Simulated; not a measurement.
{"formula": "Cu6Zn6In", "space_group": "Immm", "property": "orbital make-up of the electronic states", "method": {"name": "r²SCAN, with Löwdin's projections of the states", "program": "our DFT code", "known_error": "In our tests on 61 crystals, our DFT code and VASP agreed within 0.05 eV on a centre and 1 point on a share nine times in ten, but another choice of orbitals often changes a share by 10 to 60% of itself, and typically moves a centre by 0.1 eV, or by 0.3 for an early metal's d and 0.7 for a metal's p."}, "notes": ["Our DFT code projects the states on free atoms' orbitals, made orthogonal by Löwdin's method, and our own script averages over energy, so counts and shares are approximate.", "A shell's centre is the mean energy of the middle 80% of its filled states, over all its element's atoms, and its marks are the means around their 10% and 90% points. Its count includes its share of the bonds, so a formally empty shell has one too.", "In our tests against measurement (in arXiv:1505.05245 and arXiv:2007.11150), r²SCAN put the d states of Zn and Cd 1.6 to 3.2 eV too high.", "Energies are from the Fermi level, and states are counted down to −12 eV, or −17 for Zn 3d, In 5s and In 5p. A shell may have gaps between its marks, so its centre is a mean and needn't be a level. Weight in a distant band can pull a mark far out, and the centre too.", "Densities of states are of both spins, and are converged to about 5%, except beside narrow peaks and in dips. Those at the Fermi level are averaged over about 0.1 eV, so beside a steep edge they take in its tail.", "These states are calculated without spin–orbit coupling, which would split In 5p."], "caution": "Some of these results are doubtful; see the notes after them.", "structure": {"cell": {"a": 4.915, "b": 8.426, "c": 8.54}, "sites": [["Cu", "4g", 0, 0.2293, 0], ["Cu", "8k", 0.25, 0.25, 0.25], ["Zn", "4h", 0, 0.1566, 0.5], ["Zn", "4i", 0, 0, 0.2002], ["Zn", "4j", 0.5, 0, 0.3495], ["In", "2b", 0, 0.5, 0.5]], "relaxed_in": "r²SCAN", "starting_structure": "a calculated one from the Alexandria database"}, "values": {"filled_shells": {"Cu 3d": {"electrons_per_atom": 9.8, "centre_eV": -3.36, "lower_mark_eV": -4.6, "upper_mark_eV": -2.3}, "Zn 3d": {"electrons_per_atom": 10.0, "centre_eV": -7.73, "lower_mark_eV": -8.1, "upper_mark_eV": -7.2}, "In 5s": {"electrons_per_atom": 1.5, "centre_eV": -5.75, "lower_mark_eV": -9.2, "upper_mark_eV": -1.6}, "In 5p": {"electrons_per_atom": 3.2, "centre_eV": -3.57, "lower_mark_eV": -7.8, "upper_mark_eV": -0.6}}, "states_at_the_fermi_level_per_eV_per_atom": 0.19, "mean_states_per_eV_per_atom_in_ranges_from_the_fermi_level": {"−1.5 to 0 eV": 0.31, "−0.3 to 0 eV": 0.21, "0 to 0.3 eV": 0.17, "0 to 1.5 eV": 0.25}, "shares_at_the_fermi_level_percent": {"In 5p": 14, "Cu 3d": 13, "In 5s": 1, "Zn 3d": 1, "the rest": 70}, "states_at_the_fermi_level_per_eV_per_atom_of_its_element": {"Cu 3d": 0.054, "Zn 3d": 0.005, "In 5s": 0.036, "In 5p": 0.35}}, "ground_state": {"method": "r²SCAN", "program": "our DFT code", "energy_above_hull_meV_per_atom": 47, "magnetic_order": "none"}, "notes_on_the_results": {"notes": ["Within 1.5 eV of the Fermi level the density of states, per eV and atom and averaged over about 0.1 eV, is highest (0.40) at −0.90 eV. Within 1.5 eV of the Fermi level it is lowest (0.18) at +0.25 eV.", "The rest of the states lies in shells that aren't named, such as most elements' outer s, or in no orbital, as between the atoms. At the Fermi level it is so large that the named shells are a poor description. Most metals' empty p shells aren't projected on, so their neighbours' counts and shares take in part of that weight."]}, "run_times": {"this_property": ["Our DFT code, r²SCAN single point with density of states (13 atoms, 8×8×8 k-mesh, 16×16×16 k-mesh for the density of states): 2.5 min on 16 vCPUs (Intel Xeon)."]}}